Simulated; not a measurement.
{"step": "Mo(C6H6)2* → Mo(C6H6)* + C6H6*", "covered_by": "NH*, 16 in the cell, or 9.1 a nm²", "abbreviations": {"C6H6": "benzene, C6H6"}, "face": "Mo(110)", "about": "Part of a network of reactions for the thermal atomic layer deposition of Mo on itself. The slab was cut from the crystal at rev-vdW-DF2's lattice (a = 3.149 Å), and is 6.7 Å thick, with its lowest 50% of atoms held. In rev-vdW-DF2's tests of this slab with Cl, CO and an adatom, a finer k-mesh than the energies' moved an energy of adsorption by up to 0.03 eV (1.5%), a wider cell (where the site was the same) by 0.02 eV (0.8%), and more held layers by 0.02 eV (0.9%), where the percentages are of those energies' mean size. ", "method": "Plane-wave PAW DFT in our DFT code. rev-vdW-DF2 made the structures and vibrations, from starts that learned potentials proposed, and r²SCAN+rVV10, optB88-vdW and RPBE are single points on those structures. optB88-vdW is close kin to rev-vdW-DF2, so their agreement shows little. RPBE has no dispersion, so it binds large fragments too weakly, to the slab and to each other. A star marks what is adsorbed. Energies are electronic, with no zero-point energy unless they say so. PET-MAD ran with D3 dispersion. The slab is Mo100, with its lowest 50 atoms held, in a cell of 1.75 nm² by 27.5 Å, with a dipole correction. Its k-mesh is 2×2 shifted for structures and 3×3 for energies, which are extrapolated from a Gaussian smearing of 0.2 eV. Each energy had a search for lower electronic states. rev-vdW-DF2's also tested for a magnet, and the other methods have spin only where it found one. In a bond or a structure the slab's atoms are marked (s) and the layer's (l), and z is from the slab's highest atom under the layer alone. Atoms count as bonded within 1.22 times the sum of their covalent radii plus 0.1 Å, and hollows of different stacking aren't told apart. Wavenumbers are with the slab held still, so by the reduced mass the stretch of a bond to one of its atoms is too low, by up to about half where that atom is much the lighter. The layer is held still too, so the stretch of a heavy atom's bond to one of its light atoms can be several times too low. The layer's copies are spectators, and whatever the equation names is added to them. Every structure has that same count, which stay whole on the slab but are arranged anew, and its energy is taken against the layer alone, as its own search arranged it, which needn't be the lowest way. What is added can squeeze the spectators into the rest of a small cell, which can cost more than on a wide face at this coverage. Only a metal atom that is added, bare or in a complex, may bond to spectators, and not if one of its ligands is their like. Any other bond to one counts as another species, and so as another step. Whether such a layer would form, or last at a process's temperature, isn't tested here. Each reactant and product is at its lowest found, in a cell of its own with the whole layer. But Mo(C6H6)2* was sought by landing the free molecule, so a lower form may lie behind a barrier. A path may pass through such a form, and the values still count from the given one.", "the_layer_alone_in_rev-vdW-DF2": {"copies_by_their_bonds": {"N to 3 Mo": 11, "N to 4 Mo": 5}}, "search": "The learned potential PET-MAD began 64 scans, tried tops in 48 further arrangements of the spectators, and refined the lowest. DFT tried 3 of its lowest paths, and a lower one may exist. Moves between sites, of the spectators too, are taken to be faster than the step.", "known_errors": ["Against 15 barriers of small molecules on Ru, Rh, Ir and NiAl, derived from measurements (three are those of functionals that match molecular beams, one of them RPBE), the mean absolute error was 0.41 eV (46% of the mean size) in rev-vdW-DF2, 0.50 (55%) in r²SCAN+rVV10, 0.35 (39%) in optB88-vdW and 0.16 (18%) in RPBE. On average rev-vdW-DF2 put the 7 from the gas 0.56 eV (77%) too low, the 5 splittings on the surface 0.29 eV (31%) too low and the 3 recombinations 0.28 eV (22%) too high. In rev-vdW-DF2, 29 differences between them of over 0.2 eV (0.87 on average) were 58% off, and 86% had the right sign. So rev-vdW-DF2 missed our pass mark (0.2 eV and 25%, with differences under 50% off and 85% right in sign). RPBE met it. Trends between faces are barely tested. No measured case had a halogen, a precursor or a large ligand, or was on Mo or a silicide.", "In all 26 whole reactions that were checked against tabulated enthalpies (of metal halides, carbonyls and RuO₄), all four methods put the way from the gaseous precursor to the film too far uphill, by a mean 1.6 to 1.9 eV a molecule (47% to 57% of the mean size). Their spread doesn't show this error, and how it's shared among the steps is unknown.", "That check is of clean faces. Among spectators only two values were checked, water's binding among O on Ru and CO's barrier to burning among O on Rh (with 0.44 of a layer, against the measured 0.5), and the mean absolute error was 0.18 eV (20% of the mean size) in rev-vdW-DF2, 0.33 (37%) in r²SCAN+rVV10, 0.18 (21%) in optB88-vdW and 0.27 (30%) in RPBE. These are too few for a pass.", "A lower arrangement may exist. A fragment that is no step's reactant has seldom had such a start.", "Of 161 random states and tops on covered faces, a search twice as long from another seed found one lower by over 0.1 eV for 29 (18%), by 1.12 eV at most, and only a higher one for 25. It found one for 1 of the 2 that had none.", "In 14 random cases with no spin in the narrower cells, VASP's r²SCAN+rVV10 gave the saddles' heights over their two ends within 0.008 eV of this program's on average (1.0% of their mean size), and 0.04 eV at worst."], "outcome": "The top is a saddle that was converged on DFT's forces, with a negative curvature along its mode. DFT relaxations from its two sides gave the structures before and after it. Those could stop at 0.05 eV/Å, so either may be a shelf and no true minimum. It's the highest point of a path of several stages, not all of which DFT followed. The reactants are still whole on both sides of this saddle, so it only changes how they're bound. A further search went on from there towards the products, and its top lies 0.09 eV lower in rev-vdW-DF2.", "top_above_the_reactants_eV": {"covered": {"rev-vdW-DF2": 0.99, "r²SCAN+rVV10": 1.22, "optB88-vdW": 1.06, "RPBE": 1.31, "range": "0.32 eV, 28% of their mean size (0.23 eV without RPBE)"}}, "top_above_the_free_molecule_eV": {"covered": {"r²SCAN+rVV10": -0.47, "optB88-vdW": -0.05, "RPBE": 2.13, "signs": "differ, but only by RPBE's"}}, "rates": {"about": "By transition-state theory, at kT/h over the highest in free energy of the top and the two sides, with no tunnelling, diffusion or count of equivalent paths. Where two fragments meet, a constant is per site, and is to be multiplied by both coverages. The adsorbate's atoms vibrate harmonically on a rigid slab, with imaginary modes and those under 50 cm⁻¹ raised to that, which understates the entropy of what is loosely bound. They leave out the layer's own vibrations and the entropy of its arrangements. The products apart have no energy here, so no rise to them is counted.", "°C": [200, 300, 400], "forward": {"rev-vdW-DF2_zero_point_change_to_the_top_eV": -0.02, "rev-vdW-DF2_prefactor_over_the_top_at_300_°C_per_s": "1.9e+12", "log10_rate_constant_per_s": {"rev-vdW-DF2": [2.0, 3.8, 5.0], "r²SCAN+rVV10": [-0.5, 1.7, 3.3], "optB88-vdW": [1.2, 3.1, 4.5], "RPBE": [-1.4, 1.0, 2.6], "range": [3.4, 2.8, 2.4], "range_without_RPBE": [2.5, 2.1, 1.7]}}, "from_the_gas": {"about": "Of an ideal gas that is trapped at every collision, and then either leaves or takes this step, on 15 sites a nm². It assumes a free way to where the path begins, which may be a ready hole in the layer, so the real chance may be orders of magnitude lower.", "collisions_per_site_and_s_at_10_Pa": [5100.0, 4600.0, 4300.0], "log10_chance_per_collision_if_the_way_in_is_free": {"rev-vdW-DF2": [-2.5, -2.8, -3.0], "r²SCAN+rVV10": [-0.1, -0.3, -0.7], "optB88-vdW": [-3.6, -3.7, -3.7], "RPBE": [-26.8, -22.9, -20.1], "range": [26.7, 22.6, 19.4], "range_without_RPBE": [3.5, 3.4, 3.0]}}}, "in_rev-vdW-DF2": {"apart": {"Mo(C6H6)2*": "C to 1 Mo (×4); C to 2 Mo (×2)"}, "along_the_path": {"before": {"eV_against_the_top_on_the_structures_mesh": -0.39, "parting_Mo1–C12_Å": 2.25, "bonded": "C to 1 Mo (×2); C to 2 Mo (×4)"}, "top": {"eV_against_the_top_on_the_structures_mesh": 0.0, "parting_Mo1–C12_Å": 2.33, "bonded": "C to 1 Mo (×2); C to 2 Mo (×4)"}, "after": {"eV_against_the_top_on_the_structures_mesh": -0.2, "parting_Mo1–C12_Å": 2.44, "bonded": "C to 1 Mo (×2); C to 2 Mo (×4); Mo to a spectator's N; Mo to a spectator's H"}}, "at_the_top": {"bonds_to_the_slab_Å": {"C2–Mo(s)": [2.24], "C4–Mo(s)": [2.44, 2.59], "C6–Mo(s)": [2.46, 2.58], "C8–Mo(s)": [2.23], "C10–Mo(s)": [2.37, 2.51], "C12–Mo(s)": [2.36, 2.52]}, "own_bonds_Å": {"C2–C4": 1.44, "C4–C6": 1.46, "C6–C8": 1.44, "Mo1–C10": 2.33, "C8–C10": 1.46, "Mo1–H11": 2.07, "Mo1–C12": 2.33, "C2–C12": 1.45, "C10–C12": 1.5, "Mo1–H13": 2.08, "Mo1–C14": 2.22, "Mo1–C16": 2.21, "C14–C16": 1.43, "Mo1–C18": 2.22, "C16–C18": 1.43, "Mo1–C20": 2.2, "C18–C20": 1.43, "Mo1–C22": 2.2, "C20–C22": 1.43, "Mo1–C24": 2.22, "C14–C24": 1.43, "C22–C24": 1.43}, "bader_charge_e": -0.98, "bader_charges_e": {"Mo1": 0.98, "C2": -0.18, "C4": -0.19, "C6": -0.18, "C8": -0.18, "C10": -0.35, "C12": -0.35, "C14": -0.14, "C16": -0.14, "C18": -0.14, "C20": -0.14, "C22": -0.14, "C24": -0.14}, "work_function_eV": {"the_layer_alone": 3.08, "with_it": 3.36}, "wavenumbers_cm-1": "8 28 42 54 85 90 142 190 221 248 309 363 384 391 402 406 422 425 460 525 555 561 570 611 613 669 679 692 720 777 778 783 797 810 815 818 829 836 887 945 954 971 976 977 984 1100 1103 1104 1108 1110 1176 1292 1298 1301 1346 1353 1370 1379 1393 1397 1406 1450 1451 2593 2610 3048 3054 3066 3071 3075 3077 3081 3082 3087 3092", "to_the_nearest_spectators_Å": ["Mo1–H(l) 2.19", "H11–N(l) 2.59", "H15–H(l) 2.63"], "structure_Å": "Mo1 0.00 0.00 3.71; C2 1.27 -2.63 2.16; H3 0.71 -3.38 2.71; C4 2.70 -2.73 2.04; H5 3.14 -3.64 2.46; C6 3.52 -1.52 2.02; H7 4.55 -1.59 2.38; C8 2.91 -0.22 2.13; H9 3.44 0.59 2.63; C10 1.48 -0.10 1.91; H11 1.08 0.92 2.20; C12 0.65 -1.34 1.92; H13 -0.45 -1.35 2.20; C14 -0.87 1.69 4.86; H15 -1.12 2.68 4.49; C16 -1.83 0.63 4.78; H17 -2.82 0.82 4.35; C18 -1.49 -0.69 5.22; H19 -2.21 -1.50 5.12; C20 -0.17 -0.95 5.69; H21 0.12 -1.97 5.95; C22 0.80 0.10 5.77; H23 1.82 -0.12 6.07; C24 0.44 1.42 5.36; H25 1.19 2.21 5.37; Mo(s) 1.20 -2.77 -0.08; Mo(s) 3.89 -2.73 -0.10; Mo(s) 2.97 -0.15 -0.11; Mo(s) 0.24 -0.21 -0.11; H(l) -1.39 0.78 2.21; N(l) 0.59 3.27 1.22; H(l) -2.31 3.34 2.23"}}, "notes": ["The clean face's top is no saddle.", "The two faces' tops are bound in unlike ways, so their difference includes a change of path.", "In RPBE the reactant lies above the free molecule at this structure, so barriers and rates from that state mean little there."], "doubts": ["The barrier to getting through the layer from the gas has no estimate here, and may be what limits this step.", "Some of these results are doubtful; see the notes after them."], "notes_on_the_results": {"doubts": ["On a rigid slab the saddle has no imaginary mode, so its lowest one is left out of the rates."]}, "run_times": ["a search for a fragment's layers with the learned potential PET-MAD (158 atoms): 1,638 s on 16 vCPUs (AMD EPYC).", "anneals by molecular dynamics, and relaxations with a learned potential, and not DFT (132 atoms): 91 s on one shared H100.", "relaxations with a learned potential, and not DFT (132 atoms): 2 s on one shared H100.", "rev-vdW-DF2 relaxation of a slab in our DFT code, 5 runs (132 atoms): 108 to 200 s each on 16 vCPUs (AMD EPYC, Intel Xeon).", "rev-vdW-DF2 single point on a slab in our DFT code, with a search for lower electronic states, 2 runs (132 atoms): 95 to 400 s each on 16 vCPUs (AMD EPYC).", "a search for a fragment's poses with the learned potential PET-MAD (125 atoms): 539 s on 16 vCPUs (AMD EPYC).", "a search for a step's saddles with the learned potential PET-MAD, 3 runs (125 to 157 atoms): 6,172 to 10,094 s each on 16 vCPUs (AMD EPYC, Intel Xeon).", "a search for a fragment's poses among spectators with the learned potential PET-MAD (157 atoms): 916 s on 16 vCPUs (Intel Xeon).", "rev-vdW-DF2 search for a saddle and its ends in our DFT code, with the learned potential PET-MAD choosing the steps, 2 runs (157 atoms): 6,024 to 10,065 s each on 16 vCPUs (AMD EPYC, Intel Xeon).", "a run of our DFT code that needed more memory, 2 runs (132 to 157 atoms): 335 to 400 s each on 16 vCPUs (AMD EPYC, Intel Xeon).", "rev-vdW-DF2 single point on a slab in our DFT code, with a search for lower electronic states, 2 runs (132 to 157 atoms): 460 to 473 s each on 32 vCPUs (AMD EPYC, Intel Xeon).", "r²SCAN+rVV10 single point on a slab in our DFT code, with a search for lower electronic states, 2 runs (132 to 157 atoms): 572 to 609 s each on 16 vCPUs (AMD EPYC).", "optB88-vdW single point on a slab in our DFT code, with a search for lower electronic states, 2 runs (132 to 157 atoms): 213 to 591 s each on 16 vCPUs (AMD EPYC, Intel Xeon).", "RPBE single point on a slab in our DFT code, with a search for lower electronic states, 2 runs (132 to 157 atoms): 140 to 147 s each on 16 vCPUs (AMD EPYC).", "rev-vdW-DF2 force constants of an adsorbate by finite differences in our DFT code, 5 runs (157 atoms): 1,287 to 4,257 s each on 16 vCPUs (AMD EPYC, Intel Xeon)."]}